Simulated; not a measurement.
{"film": "Mo", "face": "Mo(110)", "precursor": "Mo(N(CH3)2)4", "co_reactants": ["O2", "H2"], "about": "A calculated cycle of thermal atomic layer deposition (ALD), in growth on one face of the film itself, so it says nothing of nucleation on another material. Its values are calculated, and use a measurement only where they say so. The precursor and the process may never have been tried, and volatility wasn't calculated. * marks an adsorbed species, (g) a gas and (s) a solid. Formulas show which atoms are joined, and no multiple bonds.", "caveat": "In rev-vdW-DF2's tests of this slab with Cl, CO and an adatom, a finer k-mesh than the energies' moved an energy of adsorption by up to 0.03 eV (1.5%), a wider cell (where the site was the same) by 0.02 eV (0.8%), and more held layers by 0.02 eV (0.9%), where the percentages are of those energies' mean size.", "series": ["Thermal ALD on Mo(110) with O2 and then H2, in which the metal's precursor changes", "Thermal ALD on Mo(110) from Mo(N(CH3)2)4, in which the co-reactant changes", "Thermal ALD from Mo(N(CH3)2)4 and O2 and then H2, in which the film or its face changes"], "conditions": "Mo(N(CH3)2)4 at 10 Pa for 2 s, then O2 at 100 Pa for 10 s, then H2 at 100 Pa for 10 s, each followed by 5 s in vacuum.", "method": {"slab": "The slab was cut from the crystal at rev-vdW-DF2's lattice (a = 3.149 Å), and is 6.7 Å thick, with its lowest 50% of atoms held.", "dft": "Plane-wave PAW DFT in our DFT code. Each adsorbed fragment and each step was calculated alone on a slab about 11 to 14 Å wide. Learned potentials proposed poses and paths, and rev-vdW-DF2 gave the structures and the adsorbates' harmonic vibrations. r²SCAN+rVV10, optB88-vdW and RPBE are single points on those. optB88-vdW is close kin to rev-vdW-DF2, so their agreement shows little. RPBE has no dispersion, and can leave a molecule unbound on those structures, which acts as a false barrier to its landing, so its kinetics means little for bulky precursors.", "network": "The steps were listed by rule: the loss of each ligand, the scissions of small fragments, chosen transfers of H and of ligands, and the ways to volatile products. A step outside that list may be faster. A metal complex or silane that any of our cycles doses is taken only in the pose in which it lands, even where a step makes it on the face. Some have a form that is lower by 0.2 to about 2 eV, so such a step can be far too slow. A larger ligand breaks down only by the one or two routes that a rough search with the learned potential PET-MAD found easiest, and takes H in one order. That choice matters: for one Ru precursor, adding other cycles' carbon fragments cut the growth 7 to 600 times, and the precursor's own deposition thousands of times.", "rates": "Harmonic transition-state theory, on the adsorbates' own modes less a saddle's lowest, with those under 50 cm⁻¹ raised to that, and ideal gases with their full entropy. There's no tunnelling, and equivalent paths count once. Diffusion and a molecule's landing in its adsorbed state are assumed to have no barrier. An atom joins or leaves a solid, with no barrier, as a bare adatom. On a flat face a lone one usually lies well above the solid, so the last ligand may leave more easily at a real step or island. A metal atom can also do so with one of the face's O, as at a kink, and in a further run with one halogen. Either can give etching, which may or may not be real. Where DFT's layers of a compound film's own elements, or of Al or Zn, gather into islands, atoms also pass straight between those and the solids, which can speed etching as well as growth, though a step's values are a lone adatom's. Other atoms first have to leave theirs.", "simulation": "Our own mean-field rate equations, with 15 sites a nm² and nothing fitted to measurements, ran from the clean face for up to 100 cycles. Residues can go on building up for thousands, so even a growth that isn't marked as still changing may later fall, or stop. By-products never return, one with a metal, Si or B but no C or H leaves no faster than its vapour pressure in that functional allows (where it isn't also a reactant, and the calculated solids and 100 Pa of O2 can make it up; RPBE's is often many powers of ten above the others', and can give false etching), and the face keeps its structure. In a cycle, residues stay on top and block the face, and a solid that their chemical potentials favour is only noted. The precursor was also run by itself, on the steps that all its cycles on this face share, and once more with its metal's carbides, nitrides, oxides and phosphides free to grow and one atomic layer of the film within reach. Any carbon of its own can also become graphite, with no barrier, in a third such run, and in no other. In those three its own O, and its N except on a nitride, are crowded as its other fragments are. No other solid has a surface of its own, so the model can miss the growth of an oxide that ends a real window. The cycles ended sooner only where they repeated exactly, or were very slow to integrate. Any others are marked as still changing if their deposit varied by over 5% plus 0.005 atoms a nm² in the last 30, unless they swing. A swing's mean can depend on the time steps. Bare foreign adatoms that are under 1e-20 a site name no solid, unless the face also holds islands of them, or bare carbon chains.", "crowding": "A fragment's binding weakens as in DFT's layers of it, or of one with the same two or more atoms other than H, and steeply beyond the densest, which a small cell can make too sharp for a large ligand. Any other, and NH3, is raised by the layer's spreading pressure times its van der Waals footprint, and if it's volatile by at most its binding. Any attraction in DFT's layers is left out, unless single atoms gather into islands. A gas with a calculated vapour pressure counts as volatile above 1e-4 Pa, a sharp switch that can itself start or stop the growth. Only this cycle's own layers lend their curves, so another cycle on this face may crowd the same fragment differently. A molecule that may lie on top of the layer takes almost no room, so one that evaporates slowly can pile up past a layer. A metal complex's saddle is raised as its reactants are, and any other by the mean of its two sides. There are no hydrogen bonds between unlike species, so NH3 and H2O are hindered too much. In 5678 of our rev-vdW-DF2 calculations of a fragment or a saddle in a layer of another, made after this rule was chosen, the mean rise was 0.52 eV, and 0.80 eV by this rule, whose mean error was 0.50 eV (77% of the rises' mean size). 40% of those layers were of O, CO, Cl or F, and 75% on pure metals. A full layer can jam, since a step's products need their whole size in it, which can give a false lack of growth. Growth can be very sensitive to those sizes: making one residue 7% smaller cut one cycle's a hundredfold, and giving fragments that differ only in H their own sizes, in place of one, moved some onsets by over 200 K, in several functionals alike. The model also assumes that H crowds only H, that bare metal atoms crowd only each other, that a co-reactant's own O, N, halogen, Si, B, Al or Zn species crowd only each other (but for O beside a halide or oxide precursor), and that all the rest crowd each other. In DFT's layers those groups do crowd each other. The assumption stands in for a real layer's defects and for reactions on top of it, so the groups' amounts can add up to more than a real face holds. One further run has a single group. Where a layer was calculated in two cells, and its lone fragment binds more strongly in the wider one than in the narrower, that gain is left out, as is any smaller repulsion."}, "checks_against_measurements": ["This model missed our pass mark against published processes (70% of each outcome right, and temperatures within 50 K, better than guessing their median and 75% in order). So did an earlier version, whose cases guided its changes. It ran at its own doses, on flat faces, and is fitted to no case, but wasn't built blind to any. Growth counted, self-limited or not, at any temperature that the paper tried, unless one foreign solid stayed favoured. The figures are rev-vdW-DF2's. Its new cases are too few for a pass. Of 6 processes that grew the metal, it grew it in 3, but all of those are just old cases with one more dose. In 6 that grew an oxide or a nitride, it grew no metal, but nothing else either. For 7 precursors, its temperatures of decomposition were a mean 219 K from the published ones (42% of the absolute temperature; +162 K with its sign), or 120 K (23%; +40 K) if their carbon can become graphite, against 85 K for guessing their median. Many of the published ones are only upper bounds, and one is disputed. On the old cases, which are no test of the changes, it grew the metal in 19 of the 24 that did (RPBE in 4, and rev-vdW-DF2 in 2 if every adsorbate crowds every other), and wrongly in 3 of the 11 that didn't. It was off by 78 K (16%; +58 K) in 18 lowest reported temperatures of growth, against 47 K for guessing, and by 267 K (50%; +255 K) in 8 of decomposition, or 126 K (24%; +37 K) with graphite, against 86 K. Temperatures outside 50 to 650 °C count as those ends, and without graphite 9 of the 15 precursors didn't decompose below 650 °C. Most of the processes that grew the metal burn the ligands of Ru, Rh or Ir, and none confirms the model's growth from a chloride, or of a silicide or an aluminide.", "Against the tabulated enthalpies of 26 whole reactions of 12 precursors (halides, carbonyls and RuO₄), for each molecule of precursor, the mean absolute error was 1.57 eV (47% of the mean size) in rev-vdW-DF2, 1.59 (47%) in r²SCAN+rVV10, 1.94 (57%) in optB88-vdW and 1.76 (52%) in RPBE. Every one was too far uphill in every method, so the methods' spread doesn't show this error. VASP repeated three of them in all but RPBE, and was a further 0.05 to 0.36 eV uphill (2% to 13% of the error). In rev-vdW-DF2, 93 differences between them of over 0.3 eV (5.1 on average) were 15% off, and 95% had the right sign. So rev-vdW-DF2 missed our pass mark (0.5 eV and 15%). For 3 that burn two precursors' ligands, the mean absolute error was 5.53 eV (8.9% of the mean size) in rev-vdW-DF2, 4.46 (7.1%) in r²SCAN+rVV10, 5.67 (9.1%) in optB88-vdW and 4.88 (7.8%) in RPBE. So rev-vdW-DF2 missed our pass mark (the same).", "Against 15 barriers of small molecules on Ru, Rh, Ir and NiAl, derived from measurements (three are those of functionals that match molecular beams, one of them RPBE), the mean absolute error was 0.41 eV (46% of the mean size) in rev-vdW-DF2, 0.50 (55%) in r²SCAN+rVV10, 0.35 (39%) in optB88-vdW and 0.16 (18%) in RPBE. On average rev-vdW-DF2 put the 7 from the gas 0.56 eV (77%) too low, the 5 splittings on the surface 0.29 eV (31%) too low and the 3 recombinations 0.28 eV (22%) too high. In rev-vdW-DF2, 29 differences between them of over 0.2 eV (0.87 on average) were 58% off, and 86% had the right sign. So rev-vdW-DF2 missed our pass mark (0.2 eV and 25%, with differences under 50% off and 85% right in sign). RPBE met it. Trends between faces are barely tested. No measured case had a halogen, a precursor or a large ligand, or was on Mo or a silicide.", "Against 9 binding energies of H, O and small molecules on Ru, Rh and Ir, derived from measurements, the mean absolute error was 0.33 eV (29% of the mean size) in rev-vdW-DF2, 0.49 (43%) in r²SCAN+rVV10, 0.33 (29%) in optB88-vdW and 0.29 (25%) in RPBE. In rev-vdW-DF2, all of them were too strong. RPBE's error is mostly that of NH₃ and two alkanes, which it binds too weakly or not at all. In rev-vdW-DF2, 7 differences between them of over 0.2 eV (0.61 on average) were 25% off, and 100% had the right sign. So rev-vdW-DF2 missed our pass mark (0.2 eV and 25%, with differences under 50% off and 85% right in sign). Trends between faces are barely tested. No measured case had a halogen, a precursor or a large ligand, or was on Mo or a compound."], "this_network": {"fragments": 70, "steps": {"with a saddle": 132, "with no saddle on their lowest proposed path": 3, "with an estimated top": 4}, "layers": 17}, "how_steps_are_given": "Each functional's list is the reaction energy and the barrier (electronic, in eV), and log10 of the rate constant per second at 200, 300 and 400 °C. All are for the bare face, and count from reactants that lie apart, so crowding changes them. A rate is the constant times each reactant's coverage, and a landing's is for one site at its dose's pressure. The bonds and the prefactor are rev-vdW-DF2's, and the prefactor goes with the electronic barrier at 300 °C. The lists of fastest steps rank only scissions, chosen transfers and desorption, and not additions or most other reverse steps, which may be faster.", "cycle": {"simulation": "rev-vdW-DF2's at 525 °C", "outcome": "self-limited growth", "its last cycle's balance for each Mo atom, to two figures, without traces but with side reactions, which an endless supply of gas can make huge": "Mo(N(CH3)2)4(g) + 7.5 O2(g) → Mo(s) + 3.2 CO2(g) + 4.8 CO(g) + 8.1 H2(g) + 2 N2(g) + 3.8 H2O(g)", "route": "One closed route along that cycle's net flows, for one unit of Mo. Others run beside it, so its net reaction needn't be the balance. On balance this route takes up no H2.", "net": {"reaction": "Mo(N(CH3)2)4(g) + 4 O2(g) → Mo(s) + 8 CO(g) + 12 H2(g) + 2 N2(g)", "electronic energy, and free energy at 200, 300 and 400 °C with each gas at 1 bar, in eV": {"rev-vdW-DF2": [-3.22, -16.99, -19.27, -21.58], "r²SCAN+rVV10": [-1.57, -15.34, -17.62, -19.93], "optB88-vdW": [-3.76, -17.53, -19.82, -22.13], "RPBE": [-4.85, -18.62, -20.91, -23.21]}, "agreement": "The functionals agree on the sign at 300 °C, where they differ by up to 3.29 eV, or 17% of its mean size.", "by_other_methods": {"about": "Enthalpy at 298 K, partly from measurement. The gases and the solid's free atoms are in each method, in Gaussians, with rev-vdW-DF2's vibrations. The atoms condense by their elements' measured enthalpies of sublimation (CRC Handbook, 2000), and a compound forms from its elements in rev-vdW-DF2. It has no spin–orbit coupling, whose lowering of a heavy atom would put deposition further downhill. No rate or simulation uses it. Against the tabulated enthalpies of 12 reductions of gaseous halides and oxides by H₂, the mean absolute error was 0.46 eV (20% of the mean size) in ωB97M-V, 0.55 (23%) in ωB97M(2) and 0.35 (15%) in CCSD(T). So ωB97M-V missed our pass mark (0.5 eV and 15%). On the 26 reactions by which the slabs' methods were checked, the mean absolute error was 0.72 eV (21% of the mean size) in ωB97M-V, 0.85 (25%) in ωB97M(2) and 0.32 (9.4%) in CCSD(T). On the 3 that burn ligands, the mean absolute error was 1.68 eV (2.7% of the mean size) in ωB97M-V, 1.68 (2.7%) in ωB97M(2) and 0.32 (2.1%) in CCSD(T) (on the 1 that gave a value). No scored case had Rh or Ir.", "enthalpy_at_25_°C_eV": {"CCSD(T)": -10.6, "ωB97M-V": -9.63, "ωB97M(2)": -9.68}}}, "doses": [{"dose": "Mo(N(CH3)2)4", "sum": "Mo(N(CH3)2)4(g) + 8 O* → Mo(s) + 8 CO(g) + 12 H2(g) + 2 N2(g)", "steps": [{"step": "Mo(N(CH3)2)4(g) → Mo(N(CH3)2)4*", "rev-vdW-DF2": [-4.01, 0.0, 3.7, 3.6, 3.6], "r²SCAN+rVV10": [-4.4, 0.0, 3.7, 3.6, 3.6], "optB88-vdW": [-3.98, 0.0, 3.7, 3.6, 3.6], "RPBE": [-0.48, 0.0, -0.5, -1.3, -1.8]}, {"step": "Mo(N(CH3)2)4* → Mo(N(CH3)2)3* + N(CH3)2*", "rev-vdW-DF2": [-1.55, 0.05, 12.4, 12.5, 12.6], "r²SCAN+rVV10": [-1.57, 0.05, 12.4, 12.5, 12.5], "optB88-vdW": [-1.57, 0.04, 12.5, 12.6, 12.6], "RPBE": [-2.1, 0.0, 13.0, 13.1, 13.1], "bonds_at_the_saddle": "Mo–N 2.77 Å", "log10_prefactor": 12.9}, {"step": "Mo(N(CH3)2)3* → Mo(N(CH3)2)2* + N(CH3)2*", "rev-vdW-DF2": [-0.82, 0.54, 7.4, 8.4, 9.0], "r²SCAN+rVV10": [-0.87, 0.54, 7.3, 8.3, 9.0], "optB88-vdW": [-0.78, 0.54, 7.3, 8.3, 9.0], "RPBE": [-0.64, 0.5, 7.8, 8.7, 9.3], "bonds_at_the_saddle": "Mo–N 2.90 Å", "log10_prefactor": 13.1}, {"step": "Mo(N(CH3)2)2* → Mo(CH3NCH2)(N(CH3)2)* + H*", "rev-vdW-DF2": [-0.77, 0.82, 5.5, 6.7, 7.5], "r²SCAN+rVV10": [-0.88, 0.84, 5.3, 6.5, 7.4], "optB88-vdW": [-0.64, 0.95, 4.1, 5.6, 6.6], "RPBE": [-0.55, 1.03, 3.3, 4.9, 6.0], "bonds_at_the_saddle": "C–H 1.37 Å", "log10_prefactor": 13.9}, {"step": "Mo(CH3NCH2)(N(CH3)2)* → Mo(N(CH3)2)* + CH3NCH2*", "rev-vdW-DF2": [0.54, 0.98, 2.6, 4.5, 5.8], "r²SCAN+rVV10": [0.56, 1.04, 2.1, 4.0, 5.3], "optB88-vdW": [0.53, 0.95, 2.9, 4.7, 6.0], "RPBE": [0.47, 0.94, 3.2, 4.9, 6.1], "bonds_at_the_saddle": "Mo–N 2.92 Å", "log10_prefactor": 13.1}, {"step": "Mo(N(CH3)2)* → Mo* + N(CH3)2*", "rev-vdW-DF2": [-0.13, 0.48, 7.9, 8.7, 9.4], "r²SCAN+rVV10": [-0.15, 0.46, 8.1, 9.0, 9.5], "optB88-vdW": [-0.12, 0.48, 7.9, 8.7, 9.3], "RPBE": [-0.07, 0.55, 7.1, 8.1, 8.8], "bonds_at_the_saddle": "Mo–N 2.54 Å", "log10_prefactor": 13.0}, {"step": "N(CH3)2* → CH3NCH2* + H*", "times": "3", "rev-vdW-DF2": [-0.8, 0.67, 7.1, 8.1, 8.8], "r²SCAN+rVV10": [-0.91, 0.65, 7.3, 8.3, 8.9], "optB88-vdW": [-0.7, 0.78, 5.9, 7.1, 8.0], "RPBE": [-0.68, 0.76, 6.1, 7.3, 8.1], "bonds_at_the_saddle": "C–H 1.40 Å", "log10_prefactor": 14.0}, {"step": "CH3NCH2* → CH3NCH* + H*", "times": "4", "rev-vdW-DF2": [-0.65, 0.35, 10.7, 11.2, 11.5], "r²SCAN+rVV10": [-0.75, 0.35, 10.7, 11.2, 11.5], "optB88-vdW": [-0.62, 0.38, 10.4, 10.9, 11.3], "RPBE": [-0.59, 0.38, 10.4, 10.9, 11.3], "bonds_at_the_saddle": "C–H 1.55 Å", "log10_prefactor": 14.3}, {"step": "CH3NCH* → CH3N* + CH*", "times": "4", "rev-vdW-DF2": [-1.0, 0.79, 5.2, 6.6, 7.6], "r²SCAN+rVV10": [-1.09, 0.85, 4.6, 6.1, 7.2], "optB88-vdW": [-1.04, 0.75, 5.6, 7.0, 7.9], "RPBE": [-1.05, 0.79, 5.2, 6.6, 7.6], "bonds_at_the_saddle": "C–N 1.96 Å", "log10_prefactor": 13.5}, {"step": "CH3N* → CH2N* + H*", "times": "4", "rev-vdW-DF2": [-0.17, 0.48, 8.4, 9.0, 9.5], "r²SCAN+rVV10": [-0.22, 0.47, 8.4, 9.0, 9.5], "optB88-vdW": [-0.12, 0.54, 7.6, 8.4, 9.0], "RPBE": [-0.05, 0.58, 7.2, 8.1, 8.7], "bonds_at_the_saddle": "C–H 1.56 Å", "log10_prefactor": 13.2}, {"step": "CH2N* → HCN* + H*", "times": "4", "rev-vdW-DF2": [-0.71, 0.38, 10.4, 10.9, 11.2], "r²SCAN+rVV10": [-0.86, 0.31, 11.2, 11.5, 11.8], "optB88-vdW": [-0.62, 0.48, 9.3, 10.0, 10.5], "RPBE": [-0.59, 0.49, 9.3, 9.9, 10.4], "bonds_at_the_saddle": "C–H 1.35 Å", "log10_prefactor": 14.2}, {"step": "HCN* → CN* + H*", "times": "4", "rev-vdW-DF2": [-0.12, 1.12, 2.9, 4.8, 6.1], "r²SCAN+rVV10": [-0.18, 1.14, 2.7, 4.6, 5.9], "optB88-vdW": [-0.11, 1.14, 2.7, 4.6, 5.9], "RPBE": [-0.08, 1.16, 2.5, 4.4, 5.8], "bonds_at_the_saddle": "C–H 1.65 Å", "log10_prefactor": 14.6}, {"step": "CN* → C* + N*", "times": "4", "rev-vdW-DF2": [-0.51, 1.45, -1.8, 0.8, 2.7], "r²SCAN+rVV10": [-0.58, 1.51, -2.5, 0.3, 2.2], "optB88-vdW": [-0.52, 1.43, -1.6, 1.0, 2.8], "RPBE": [-0.43, 1.41, -1.4, 1.2, 3.0], "bonds_at_the_saddle": "C–N 1.88 Å", "log10_prefactor": 13.6}, {"step": "CH* → C* + H*", "times": "4", "rev-vdW-DF2": [-0.01, 1.11, 2.3, 4.2, 5.5], "r²SCAN+rVV10": [-0.03, 1.18, 1.5, 3.5, 4.9], "optB88-vdW": [0.04, 1.17, 1.6, 3.6, 5.0], "RPBE": [0.16, 1.24, 0.9, 3.0, 4.5], "bonds_at_the_saddle": "C–H 1.53 Å", "log10_prefactor": 13.9}, {"step": "C* + O* → CO*", "times": "8", "rev-vdW-DF2": [1.73, 2.56, -13.8, -9.0, -5.7], "r²SCAN+rVV10": [1.88, 2.79, -16.1, -11.0, -7.4], "optB88-vdW": [1.71, 2.54, -13.5, -8.8, -5.5], "RPBE": [1.4, 2.42, -12.3, -7.8, -4.7], "bonds_at_the_saddle": "C–O 1.88 Å", "log10_prefactor": 13.5}, {"step": "CO* → CO(g)", "times": "8", "rev-vdW-DF2": [1.97, 1.97, -4.7, -1.1, 1.4], "r²SCAN+rVV10": [2.17, 2.17, -6.7, -2.8, -0.1], "optB88-vdW": [1.91, 1.91, -4.0, -0.5, 1.8], "RPBE": [1.45, 1.45, 0.9, 3.5, 5.3], "log10_prefactor": 16.2}, {"step": "2 N* → N2*", "times": "2", "rev-vdW-DF2": [1.97, 2.59, -13.7, -8.9, -5.6], "r²SCAN+rVV10": [2.1, 2.78, -15.8, -10.7, -7.0], "optB88-vdW": [2.07, 2.63, -14.1, -9.3, -5.8], "RPBE": [2.01, 2.6, -13.8, -9.0, -5.6], "bonds_at_the_saddle": "N–N 1.82 Å", "log10_prefactor": 13.8}, {"step": "N2* → N2(g)", "times": "2", "rev-vdW-DF2": [1.61, 1.61, -0.6, 2.4, 4.4], "r²SCAN+rVV10": [1.8, 1.8, -2.6, 0.7, 3.0], "optB88-vdW": [1.5, 1.5, 0.6, 3.3, 5.2], "RPBE": [0.78, 0.78, 8.3, 9.7, 10.6], "log10_prefactor": 16.5}, {"step": "2 H* → H2*, with no saddle by assumption", "times": "12", "note": "Many starts of H2* fell apart as they relaxed on the learned potential PET-MAD, so the simulation lets it split and rejoin with no saddle, beside any path that has one. DFT didn't test that.", "reaction_energy_eV": {"rev-vdW-DF2": 1.01, "r²SCAN+rVV10": 1.13, "optB88-vdW": 0.99, "RPBE": 0.95}}, {"step": "H2* → H2(g)", "times": "12", "rev-vdW-DF2": [0.4, 0.4, 10.5, 11.1, 11.6], "r²SCAN+rVV10": [0.49, 0.49, 9.5, 10.3, 10.9], "optB88-vdW": [0.35, 0.35, 11.0, 11.6, 11.9], "RPBE": [0.21, 0.21, 12.6, 12.8, 13.0], "log10_prefactor": 14.7}, {"step": "Mo* → Mo(s)", "reaction_energy_eV": {"rev-vdW-DF2": -1.12, "r²SCAN+rVV10": -1.18, "optB88-vdW": -1.03, "RPBE": -0.99}}]}, {"dose": "O2", "sum": "4 O2(g) → 8 O*", "steps": [{"step": "O2(g) → O2*", "times": "4", "rev-vdW-DF2": [-1.65, 0.0, 5.2, 5.1, 5.1], "r²SCAN+rVV10": [-1.42, 0.0, 5.2, 5.1, 5.1], "optB88-vdW": [-1.7, 0.0, 5.2, 5.1, 5.1], "RPBE": [-1.24, 0.0, 5.2, 5.1, 5.1]}, {"step": "O2* → 2 O*, with no saddle by assumption", "times": "4", "note": "Many starts of O2* fell apart as they relaxed on the learned potential PET-MAD, so the simulation lets it split and rejoin with no saddle, beside any path that has one. DFT didn't test that.", "reaction_energy_eV": {"rev-vdW-DF2": -6.85, "r²SCAN+rVV10": -7.38, "optB88-vdW": -6.89, "RPBE": -6.29}}]}]}, "competing_reactions": {"fastest_steps_of_each_reactant_and_ligand": {"Mo(N(CH3)2)4*": [{"step": "Mo(N(CH3)2)4* → Mo(N(CH3)2)3* + N(CH3)2*", "values": "as above"}, {"step": "Mo(N(CH3)2)4* → Mo(CH3NCH2)(N(CH3)2)3* + H*", "rev-vdW-DF2": [-1.2, 0.39, 10.0, 10.6, 10.9], "r²SCAN+rVV10": [-1.3, 0.44, 9.6, 10.2, 10.6], "optB88-vdW": [-1.07, 0.45, 9.4, 10.0, 10.5], "RPBE": [-1.12, 0.21, 11.9, 12.1, 12.3], "bonds_at_the_saddle": "C–H 1.51 Å", "log10_prefactor": 14.0}, {"step": "Mo(N(CH3)2)4* + O* → Mo(CH3NCH2)(N(CH3)2)3* + OH*", "rev-vdW-DF2": [-0.09, 1.25, 1.9, 3.9, 5.4], "r²SCAN+rVV10": [-0.13, 1.31, 1.2, 3.4, 4.9], "optB88-vdW": [0.04, 1.38, 0.5, 2.8, 4.4], "RPBE": [-0.01, 1.34, 0.9, 3.1, 4.7], "bonds_at_the_saddle": "C–H 1.48 Å, H–O 1.24 Å", "log10_prefactor": 14.9}, {"step": "Mo(N(CH3)2)4* → Mo(N(CH3)2)4(g)", "rev-vdW-DF2": [4.01, 4.01, -20.4, -13.1, -7.9], "r²SCAN+rVV10": [4.4, 4.4, -24.6, -16.5, -10.9], "optB88-vdW": [3.98, 3.98, -20.1, -12.8, -7.7], "RPBE": [0.48, 0.48, 13.0, 13.1, 13.1], "log10_prefactor": 22.2}], "O2*": [{"step": "O2* → 2 O*", "rev-vdW-DF2": [-6.85, 0.08, 11.6, 11.7, 11.8], "r²SCAN+rVV10": [-7.38, 0.05, 11.9, 12.0, 12.1], "optB88-vdW": [-6.89, 0.08, 11.6, 11.8, 11.9], "RPBE": [-6.29, 0.14, 11.0, 11.2, 11.4], "bonds_at_the_saddle": "O–O 1.30 Å", "log10_prefactor": 12.4}, {"step": "O2* → O2(g)", "rev-vdW-DF2": [1.65, 1.65, -1.2, 1.7, 3.7], "r²SCAN+rVV10": [1.42, 1.42, 1.2, 3.7, 5.4], "optB88-vdW": [1.7, 1.7, -1.8, 1.2, 3.3], "RPBE": [1.24, 1.24, 3.1, 5.3, 6.8], "log10_prefactor": 16.2}], "H2*": [{"step": "H2* → 2 H*", "rev-vdW-DF2": [-1.01, 0.07, 12.9, 12.9, 13.0], "r²SCAN+rVV10": [-1.13, 0.05, 13.0, 13.1, 13.1], "optB88-vdW": [-0.99, 0.09, 12.7, 12.8, 12.8], "RPBE": [-0.95, 0.07, 12.9, 12.9, 12.9], "bonds_at_the_saddle": "H–H 1.02 Å", "log10_prefactor": 13.5}, {"step": "H2* → H2(g)", "values": "as above"}], "N(CH3)2*": [{"step": "N(CH3)2* → CH3NCH2* + H*", "values": "as above"}]}, "the_precursor_alone": {"about": "One dose and purge of the precursor on the clean face at 400 °C, in rev-vdW-DF2's simulation.", "gases_given_off_less_taken_up_per_nm2": {"H2(g)": 12, "Mo(N(CH3)2)4(g)": -1.0, "N2(g)": 0.11}, "left_on_each_nm2": {"N*": 3.9, "C2*": 3.8, "C*": 0.65}, "one_of_its_routes": "Mo(N(CH3)2)4(g) → Mo(s) + 12 H2(g) + 4 C2* + 4 N*", "steps": [{"step": "Mo(N(CH3)2)4(g) → Mo(N(CH3)2)4*", "values": "as above"}, {"step": "Mo(N(CH3)2)4* → Mo(N(CH3)2)3* + N(CH3)2*", "values": "as above"}, {"step": "Mo(N(CH3)2)3* → Mo(N(CH3)2)2* + N(CH3)2*", "values": "as above"}, {"step": "Mo(N(CH3)2)2* → Mo(CH3NCH2)(N(CH3)2)* + H*", "values": "as above"}, {"step": "Mo(CH3NCH2)(N(CH3)2)* → Mo(N(CH3)2)* + CH3NCH2*", "values": "as above"}, {"step": "Mo(N(CH3)2)* → Mo* + N(CH3)2*", "values": "as above"}, {"step": "N(CH3)2* → CH3NCH2* + H*", "times": "3", "values": "as above"}, {"step": "CH3NCH2* → CH3NCH* + H*", "times": "4", "values": "as above"}, {"step": "CH3NCH* → CH3N* + CH*", "times": "4", "values": "as above"}, {"step": "CH3N* → CH2N* + H*", "times": "4", "values": "as above"}, {"step": "CH2N* → HCN* + H*", "times": "4", "values": "as above"}, {"step": "HCN* → CN* + H*", "times": "4", "values": "as above"}, {"step": "CN* → C* + N*", "times": "4", "values": "as above"}, {"step": "CH* → C* + H*", "times": "4", "values": "as above"}, {"step": "2 C* → C2*", "times": "4", "rev-vdW-DF2": [-0.13, 1.65, -4.3, -1.3, 0.9], "r²SCAN+rVV10": [-0.1, 1.72, -5.0, -1.9, 0.4], "optB88-vdW": [-0.21, 1.57, -3.5, -0.6, 1.4], "RPBE": [-0.35, 1.39, -1.5, 1.1, 2.8], "bonds_at_the_saddle": "C–C 2.06 Å", "log10_prefactor": 13.2}, {"step": "2 H* → H2*, with no saddle by assumption", "times": "12", "values": "as above"}, {"step": "H2* → H2(g)", "times": "12", "values": "as above"}, {"step": "Mo* → Mo(s)", "values": "as above"}]}, "by_thermodynamics": {"about": "Each reactant's most favourable overall reaction by itself or with the film, whatever its rate, among the calculated solids and this network's gases, by rev-vdW-DF2's free energy at 300 °C.", "Mo(N(CH3)2)4": {"reaction": "23 Mo(s) + Mo(N(CH3)2)4(g) → 8 Mo2C(s) + 4 Mo2N(s) + 12 H2(g)", "electronic energy, and free energy at 200, 300 and 400 °C with each gas at 1 bar, in eV": {"rev-vdW-DF2": [-6.61, -15.47, -16.73, -18.03], "r²SCAN+rVV10": [-4.98, -13.84, -15.09, -16.4], "optB88-vdW": [-6.14, -14.99, -16.25, -17.55], "RPBE": [-2.38, -11.24, -12.49, -13.79]}, "agreement": "The functionals agree on the sign at 300 °C, where they differ by up to 4.24 eV, or 28% of its mean size."}, "O2": {"reaction": "Mo(s) + O2(g) → MoO2(s)", "electronic energy, and free energy at 200, 300 and 400 °C with each gas at 1 bar, in eV": {"rev-vdW-DF2": [-6.27, -5.32, -5.13, -4.94], "r²SCAN+rVV10": [-6.48, -5.53, -5.34, -5.15], "optB88-vdW": [-6.56, -5.61, -5.42, -5.23], "RPBE": [-5.19, -4.23, -4.04, -3.86]}, "agreement": "The functionals agree on the sign at 300 °C, where they differ by up to 1.38 eV, or 28% of its mean size."}, "H2": "none"}, "decomposition_in_the_gas": {"method": "Single points in Gaussian bases in our DFT code, on PBE0-D3(BJ) structures, for the single steps that a search with the learned potential OrbMol-v2 found likeliest. Saddles have transition-state theory's rates, and bonds that break without one a ceiling, from rejoining at every collision. The rates are for 10 Pa of the vapour in 100 Pa of N2, and are forward ones alone, so less is lost where the products rejoin. Surfaces, chains and routes of several steps aren't counted, and can be far faster. Against 5 measured rates of silanes' and aluminium alkyls' eliminations at high pressure, the rates were off by a mean factor of 18.1 in ωB97M-V, 19.8 in PBE0-D3(BJ) and 86.0 in r²SCAN-D4. As free-energy barriers, in ωB97M-V, 8 differences between them of over 0.2 eV (0.68 on average) were 29% off, and 100% had the right sign. So ωB97M-V missed our pass mark (tenfold, with differences under 50% off and 85% right in sign). No transition metal's rate was checked, nor the slowing at low pressure. These rates aren't in the simulation.", "Mo(N(CH3)2)4": {"fastest_at_400_°C": "Mo(N(CH3)2)4 → Mo(N(CH3)2)3(CH3N) + CH3", "log10 of a ceiling on the calculated channels' forward rate per second at 200, 300 and 400 °C": {"ωB97M-V": [-1.0, 2.5, 5.1], "PBE0-D3(BJ)": [0.7, 4.1, 6.2], "r²SCAN-D4": [4.8, 6.6, 6.8], "ωB97M(2)": [0.7, 4.1, 6.2]}}, "O2": {"fastest_at_400_°C": "O2 → 2 O", "log10 of a ceiling on the calculated channels' forward rate per second at 200, 300 and 400 °C": {"ωB97M-V": [-48.3, -38.7, -32.0], "PBE0-D3(BJ)": [-49.1, -39.4, -32.5], "r²SCAN-D4": [-51.4, -41.2, -34.1], "ωB97M(2)": [-47.9, -38.4, -31.7], "CCSD(T)": [-45.8, -36.6, -30.2]}}, "H2": {"fastest_at_400_°C": "H2 → 2 H", "log10 of a ceiling on the calculated channels' forward rate per second at 200, 300 and 400 °C": {"ωB97M-V": [-39.8, -31.6, -25.8], "PBE0-D3(BJ)": [-38.0, -30.1, -24.5], "r²SCAN-D4": [-39.4, -31.3, -25.6], "ωB97M(2)": [-39.8, -31.6, -25.8], "CCSD(T)": [-40.2, -31.9, -26.1]}}}}, "simulated_growth": {"about": "Simulated every 25 °C. Growth is the metal's atoms a nm² in the last cycle, and counts from 0.15. It's unlimited, as in chemical vapour deposition, if it's over 30 or if a dose of the precursor by itself still deposits over a quarter as much after 200 to 1,900 s of it, on the shared steps, which lack any traps or routes that this cycle's add. That deposit may then still be changing, by tenfold or more. What one reactant deposits otherwise is named at about that share, and etching is a net loss of the metal. Such rates assume an endless supply of gas. Self-limited growth needn't be saturated, since the cycle may clear the residues that stop a reactant by itself. A window is where growth is self-limited, the metal's share of the deposit is within 9 at.% of the film's, the precursor doesn't go on depositing with its residues, and no foreign solid is named. One is named only if it's favoured at the end of every dose (in unlimited growth, of the precursor's), among the elements and the incomplete set of compounds, nearly all binary, that were calculated. The face also has to hold over one atom a nm² of each of its foreign elements, even if only in whole ligands, so a solid may be favoured within a window too. Of several, the one that gains most for each of its atoms is named, though another may be more stable. All four functionals put every checked deposition from a halide, a carbonyl or RuO4 too far uphill, by about half of its enthalpy's mean size, so a lack of growth, or etching, may be false even where they agree.", "doubt": "The precursor's carbon has no sink in the model's main runs, so any that stays shuts the face, and limits the growth by assumption. A lack of deposition by the precursor alone, or a window's upper end, is therefore no sign that it's stable. In the other limit, if its carbon can also become graphite with no barrier, which may be too easy, the precursor alone first goes on depositing at 525 °C in rev-vdW-DF2. Only bare C atoms and chains become graphite, so any other fragments can jam the face, and delay that by over 100 K. Near or below the simulated amounts of O*, DFT's layers rebuild the face or react, so their saturation is unsure, and a real face may go on reacting.", "rev-vdW-DF2": {"outcomes": {"50 to 400 °C": "no growth of Mo, with solid MoO2 favoured", "425 to 500 °C": "no growth of Mo", "525 to 650 °C": "self-limited growth"}, "°C": [100, 150, 200, 250, 300, 350, 400], "Mo in a cycle": [0, 0, 0, 0, 0, 0, 0.013], "Mo from the precursor alone, with no sink for its carbon": [0, 0, 0, 0, 0, 0, 0], "Mo from the precursor alone, if its residues can form solids, and its carbon graphite, with no barrier": [0.0064, 0, 0, 0, 0, 0, 0], "C left in broken ligands by its first dose": [9.6, 9.5, 8.9, 8.9, 8.8, 8.6, 8.3], "at_400_°C_where_the_cycles_give_no_growth": {"left_on_each_nm2": {"O*": 14, "N*": 7.9}, "most_limiting_step": "2 N* → N2*, in the dose and purge of O2. Its barrier on the bare face is 2.59 eV. Made ten times faster both ways, it raises the growth a few cycles later from 0.013 to 0.041, the most of 31 tried that pile up no residue. Over the last 20 of 200 more cycles the mean growth is 0.041 with that haste, and 0.013 without."}}, "r²SCAN+rVV10": {"outcomes": {"50 to 425 °C": "no growth of Mo, with solid MoO2 favoured", "450 to 550 °C": "no growth of Mo", "575 to 650 °C": "self-limited growth"}, "°C": [100, 150, 200, 250, 300, 350, 400], "Mo in a cycle": [0, 0, 0, 0, 0, 0, 0], "Mo from the precursor alone, with no sink for its carbon": [0, 0, 0, 0, 0, 0, 0], "Mo from the precursor alone, if its residues can form solids, and its carbon graphite, with no barrier": [0, 0, 0, 0, 0, 0, 0], "C left in broken ligands by its first dose": [8.2, 11, 9.1, 8.9, 8.9, 8.8, 8.7], "at_400_°C_where_the_cycles_give_no_growth": {"left_on_each_nm2": {"O*": 14, "N*": 8.0}, "most_limiting_step": "NO* → NO(g), in the dose and purge of O2. Its barrier on the bare face is 3.96 eV. Made ten times faster both ways, it raises the growth a few cycles later from 0.0019 to 0.0057, the most of 32 tried that pile up no residue. Over the last 20 of 200 more cycles the mean growth is 0.0058 with that haste, and 0.0019 without."}}, "optB88-vdW": {"outcomes": {"50 to 400 °C": "no growth of Mo, with solid MoO2 favoured", "425 to 500 °C": "no growth of Mo", "525 to 650 °C": "self-limited growth"}, "°C": [100, 150, 200, 250, 300, 350, 400], "Mo in a cycle": [0, 0, 0, 0, 0, 0.0067, 0.015], "Mo from the precursor alone, with no sink for its carbon": [0, 0, 0, 0, 0, 0, 0], "Mo from the precursor alone, if its residues can form solids, and its carbon graphite, with no barrier": [0.027, 0, 0, 0, 0, 0, 0], "C left in broken ligands by its first dose": [10, 9.2, 8.9, 8.9, 8.8, 8.6, 8.1], "at_400_°C_where_the_cycles_give_no_growth": {"left_on_each_nm2": {"O*": 14, "N*": 7.9}, "most_limiting_step": "2 N* → N2*, in the dose and purge of O2. Its barrier on the bare face is 2.63 eV. Made ten times faster both ways, it raises the growth a few cycles later from 0.015 to 0.043, the most of 29 tried that pile up no residue. Over the last 20 of 200 more cycles the mean growth is 0.043 with that haste, and 0.015 without."}}, "RPBE": {"outcomes": {"50 to 375 °C": "no growth of Mo, with solid Mo4O11 favoured", "400 to 650 °C": "no growth of Mo"}, "°C": [100, 150, 200, 250, 300, 350, 400], "Mo in a cycle": [0, 0, 0, 0, 0, 0, 0], "Mo from the precursor alone, with no sink for its carbon": [0, 0, 0, 0, 0, 0, 0], "Mo from the precursor alone, if its residues can form solids, and its carbon graphite, with no barrier": [0, 0, 0, 0, 0, 0, 0], "C left in broken ligands by its first dose": [2.9, 2.5, 2.5, 2.6, 2.0, 1.5, 1.1], "at_400_°C_where_the_cycles_give_no_growth": {"left_on_each_nm2": {"O*": 14, "N*": 3.6}, "most_limiting_step": "The face is still slowly filling with N, of which the doses remove less than they bring."}}, "rev-vdW-DF2, if every adsorbate crowds every other": {"50 °C": "no growth of Mo, with solid MoO2 favoured", "75 to 275 °C": "no growth of Mo, with solid C favoured", "300 to 650 °C": "no growth of Mo, with solid MoO2 favoured"}}, "one_simulated_cycle": {"about": "Cycle 16 of rev-vdW-DF2's simulation at 525 °C, on each nm². Only the largest amounts are given.", "doses": [{"dose": "Mo(N(CH3)2)4", "gases_given_off_less_taken_up": {"H2(g)": 2.2, "CO(g)": 0.88, "N2(g)": 0.36, "Mo(N(CH3)2)4(g)": -0.18}, "left_after_its_purge": {"O*": 13, "N*": 6.8, "C*": 0.33, "C2*": 0.13}}, {"dose": "O2", "gases_given_off_less_taken_up": {"O2(g)": -1.4, "CO2(g)": 0.59, "N2(g)": 0.007}, "left_after_its_purge": {"O*": 15, "N*": 6.8}}, {"dose": "H2", "gases_given_off_less_taken_up": {"H2(g)": -0.7, "H2O(g)": 0.7}, "left_after_its_purge": {"O*": 14, "N*": 6.8}}]}, "simulated_window_up_to_400_°C": {"rev-vdW-DF2": "none", "r²SCAN+rVV10": "none", "optB88-vdW": "none", "RPBE": "none", "agreement": "No functional has one.", "rev-vdW-DF2, if every adsorbate crowds every other": "none", "solids_within_a_cycle": "At 525 °C rev-vdW-DF2 favours solid MoC after Mo(N(CH3)2)4, by 0.30 eV an atom; and MoO2 after O2, by 1.41 eV an atom. The model keeps such atoms on top, for another dose to remove, so a real film may be less pure, or that solid."}}